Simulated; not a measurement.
{"series": "Exchange of hydroxide, oxide or water for H₂O₂, to give M(V) with 2 × peroxide, at a net charge of 0", "what_changes": "the element M", "about": "These values are gathered from the members' own records, and the series may have further members that aren't given here. A pair of members is compared in the methods that have both. The methods disagree on it if two put it in opposite orders, each by more than any stated margin, and it's otherwise too close to tell if one is within that margin. Signs are counted likewise. A percentage is null where the mean size is within the margin. Agreement between methods doesn't show that they're right.", "quantities": [{"quantity": "log₁₀ K of exchange, with 12 outer waters", "methods_and_checks": ["Single points in def2-TZVPD and SMD water, with any CCSD(T) in a local approximation (DLPNO) and near its basis limit, on B3LYP-D4's structures and vibrations of the lowest forms that a learned potential proposed, at 25 °C. Any CCSD(T) has ωB97M-V's outer waters. All methods share their arrangements, which scatter by about 6 kJ/mol a solute, so small differences between members may be chance. We found too few measured constants of this sort to check it. As a rough guide, this is the check of our binding constants. Against 553 binding constants that were measured, or follow from measured constants, ωB97M-V's values with 12 outer waters were 2.5 powers of ten off on average (50% of their mean size), with a mean error of +1.8.", {"for": ["Nb", "Ta"], "about": "The local approximation can err more for a metal's oxo ions than for other species. On seven such reactions it was within 0.04 eV of canonical CCSD(T) for four, and off by 1.0, 2.2 and 2.3 powers of ten for the rest, the last being for HMnO₄'s pKa with no outer waters, which it puts at −2.0 against the canonical −4.3 (about 50% off)."}], "members": [{"member": "V", "note": "[VO(O₂)(OH)(H₂O)₂] + H₂O₂ ⇌ [VO(HO₂)(O₂)(H₂O)₂] + H₂O. Its record lists a doubt.", "ωB97M-V": 4.9, "PBE0-D3(BJ)": 5.6, "r²SCAN-D4": 5.7}, {"member": "Nb", "note": "[NbO(O₂)(OH)(H₂O)₃] + H₂O₂ ⇌ [Nb(O₂)₂(OH)(H₂O)₃] + H₂O.", "ωB97M-V": 5.2, "PBE0-D3(BJ)": 4.8, "r²SCAN-D4": 6.3, "CCSD(T)": 4.8}, {"member": "Ta", "note": "[Ta(O₂)(OH)₃(H₂O)₂] + H₂O₂ ⇌ [Ta(O₂)₂(OH)(H₂O)₃] + H₂O.", "ωB97M-V": 5.8, "PBE0-D3(BJ)": 6.1, "r²SCAN-D4": 6.2, "CCSD(T)": 8.1}], "agreement": {"margin": 0.5, "all methods": {"on_each_member's_sign": {"agree": 3, "disagree": 0}, "on_each_pair's_order": {"agree": 0, "disagree": 1, "too_close_to_tell": 2}}, "PBE0-D3(BJ) against ωB97M-V": {"on_each_member's_sign": {"agree": 3, "disagree": 0}, "on_each_pair's_order": {"agree": 1, "disagree": 0, "too_close_to_tell": 2}, "mean_difference": 0.2, "mean_absolute_difference_as_percent_of_the_mean_size": 8.8, "mean_absolute_difference_in_changes_between_members_as_percent_of_their_mean_size": 122.2}, "r²SCAN-D4 against ωB97M-V": {"on_each_member's_sign": {"agree": 3, "disagree": 0}, "on_each_pair's_order": {"agree": 0, "disagree": 0, "too_close_to_tell": 3}, "mean_difference": 0.767, "mean_absolute_difference_as_percent_of_the_mean_size": 14.5, "mean_absolute_difference_in_changes_between_members_as_percent_of_their_mean_size": 77.8}, "CCSD(T) against ωB97M-V": {"on_each_member's_sign": {"agree": 2, "disagree": 0}, "on_each_pair's_order": {"agree": 1, "disagree": 0}, "mean_difference": 0.95, "mean_absolute_difference_as_percent_of_the_mean_size": 24.5, "mean_absolute_difference_in_changes_between_members_as_percent_of_their_mean_size": 450.0}}}, {"quantity": "log₁₀ K of exchange, with no outer waters", "methods_and_checks": ["Single points in def2-TZVPD and SMD water, with any CCSD(T) in a local approximation (DLPNO) and near its basis limit, on B3LYP-D4's structures and vibrations of the lowest forms that a learned potential proposed, at 25 °C. Each species' form was chosen by ωB97M-V, allowing for outer waters, and so needn't be its lowest without them, or in another method. We found too few measured constants of this sort to check it. As a rough guide, this is the check of our binding constants. Against 553 binding constants that were measured, or follow from measured constants, ωB97M-V's values with no outer waters were 9.3 powers of ten off on average (185% of their mean size), with a mean error of +9.3.", "The local approximation can err more for a metal's oxo ions than for other species. On seven such reactions it was within 0.04 eV of canonical CCSD(T) for four, and off by 1.0, 2.2 and 2.3 powers of ten for the rest, the last being for HMnO₄'s pKa with no outer waters, which it puts at −2.0 against the canonical −4.3 (about 50% off)."], "members": [{"member": "V", "note": "[VO(O₂)(OH)(H₂O)₃] + H₂O₂ ⇌ [VO(HO₂)(O₂)(H₂O)] + 3 H₂O. Its record lists a doubt.", "ωB97M-V": 8.1, "PBE0-D3(BJ)": 9.7, "r²SCAN-D4": 8.9, "LC-ωPBE-D3(BJ)": 9.5, "CCSD(T)": 7.6}, {"member": "Nb", "note": "[NbO(O₂)(OH)(H₂O)₃] + H₂O₂ ⇌ [Nb(O₂)₂(OH)(H₂O)₃] + H₂O.", "ωB97M-V": 3.1, "PBE0-D3(BJ)": 2.9, "r²SCAN-D4": 5.1, "LC-ωPBE-D3(BJ)": 2.4, "CCSD(T)": 2.7}, {"member": "Ta", "note": "[Ta(O₂)(OH)₃(H₂O)₂] + H₂O₂ ⇌ [Ta(O₂)₂(OH)(H₂O)₃] + H₂O.", "ωB97M-V": -0.3, "PBE0-D3(BJ)": -0.9, "r²SCAN-D4": 0.7, "LC-ωPBE-D3(BJ)": -1.1, "CCSD(T)": 2.1}], "agreement": {"margin": 0.5, "all methods": {"on_each_member's_sign": {"agree": 2, "disagree": 1}, "on_each_pair's_order": {"agree": 3, "disagree": 0}}, "PBE0-D3(BJ) against ωB97M-V": {"on_each_member's_sign": {"agree": 2, "disagree": 0, "too_close_to_tell": 1}, "on_each_pair's_order": {"agree": 3, "disagree": 0}, "mean_difference": 0.267, "mean_absolute_difference_as_percent_of_the_mean_size": 20.9, "mean_absolute_difference_in_changes_between_members_as_percent_of_their_mean_size": 26.2}, "r²SCAN-D4 against ωB97M-V": {"on_each_member's_sign": {"agree": 2, "disagree": 0, "too_close_to_tell": 1}, "on_each_pair's_order": {"agree": 3, "disagree": 0}, "mean_difference": 1.27, "mean_absolute_difference_as_percent_of_the_mean_size": 33.0, "mean_absolute_difference_in_changes_between_members_as_percent_of_their_mean_size": 14.3}, "LC-ωPBE-D3(BJ) against ωB97M-V": {"on_each_member's_sign": {"agree": 2, "disagree": 0, "too_close_to_tell": 1}, "on_each_pair's_order": {"agree": 3, "disagree": 0}, "mean_difference": -0.0333, "mean_absolute_difference_as_percent_of_the_mean_size": 25.2, "mean_absolute_difference_in_changes_between_members_as_percent_of_their_mean_size": 26.2}, "CCSD(T) against ωB97M-V": {"on_each_member's_sign": {"agree": 2, "disagree": 0, "too_close_to_tell": 1}, "on_each_pair's_order": {"agree": 3, "disagree": 0}, "mean_difference": 0.5, "mean_absolute_difference_as_percent_of_the_mean_size": 28.7, "mean_absolute_difference_in_changes_between_members_as_percent_of_their_mean_size": 34.5}}}, {"quantity": "the product's shortest bond from the centre to that ligand, in Å", "methods_and_checks": ["B3LYP-D4 in C-PCM water, with no outer waters. Each species' form was chosen by ωB97M-V, allowing for outer waters, and so needn't be its lowest without them, or in another method."], "members": [{"member": "V", "note": "In [VO(HO₂)(O₂)(H₂O)].", "B3LYP-D4": 1.823}, {"member": "Nb", "note": "In [Nb(O₂)₂(OH)(H₂O)₃].", "B3LYP-D4": 1.968}, {"member": "Ta", "note": "In [Ta(O₂)₂(OH)(H₂O)₃].", "B3LYP-D4": 1.982}]}]}